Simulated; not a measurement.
{"formula": "Y2PbAt2", "space_group": "R-3m", "property": "refractive index and optical absorption", "method": {"name": "r²SCAN+rVV10 by independent particles, moved to HSE06's gap, without excitons, local fields, phonons or spin–orbit coupling", "program": "dft", "known_error": "In our test on PbTe, whose gap spin–orbit coupling nearly closes, this method falsely made it a solar cell of 28% efficiency."}, "notes": ["Local fields would lower the index and the absorption most for light polarised perpendicular to its layers. In our tests on four layered semiconductors, that index less the one within the layers was 0.2 to 0.6 too high, so a large birefringence may be half the real one, and a small one many times too small or of the wrong sign. If p, d or f levels of Pb and At form a band edge, spin–orbit coupling mixes them, which can shrink the spread between polarisations.", "The onsets share the error of HSE06's gap. In our tests on ten halides of Tl or Pb, HSE06 without spin–orbit coupling missed the measured gap by 0.3 eV on average, either way.", "In our tests on five halides of Tl or Pb, HSE06's gap with the coupling was 0.4 to 1.0 eV narrower than the measured one.", "Coordinates of k are in the reciprocal axes of the conventional cell.", "The remaining notes are on the crystal's structure and ground state.", "Nearly all the compounds of At from which the hull is built are copies of like elements' compounds, so a missing competing phase is likelier than usual.", "Spin–orbit coupling, left out unless a result names it, is strong in At. In our r²SCAN tests it raised four astatides' formation energies by 0.2 eV per At atom, lowered KAtF₄'s by as much, and narrowed the astatides' gaps by up to 0.9 eV.", "Without spin–orbit coupling, the gap in r²SCAN+rVV10 of a compound of Pb, Bi or Po can be far wider than the real one, as it is in PbTe and Bi₂Te₃.", "With spin–orbit coupling a gap in r²SCAN+rVV10 is usually too narrow, so it needn't be nearer the real one than the gap without."], "caution": "Some of these results are doubtful; see the notes after them.", "structure": {"cell": {"a": 4.43, "c": 32.565}, "sites": [["Y", "6c", 0, 0, 0.3847], ["Pb", "3a", 0, 0, 0], ["At", "6c", 0, 0, 0.2195]], "relaxed_in": "r²SCAN+rVV10", "starting_structure": "a guess, made by putting other elements into another crystal's structure, with its cell estimated from like compounds, by learned potentials and a fit to DFT's volumes"}, "values": {"refractive_index_at_long_wavelengths": 3.42, "electronic_permittivity": 11.7, "refractive_index_at_589_nm": 2.57, "refractive_index_at_589_nm_by_polarisation": {"across c": 1.91, "along c": 3.6}, "birefringence_at_long_wavelengths": 0.649, "birefringence_at_589_nm": 1.689, "abbe_number": null, "onset_of_direct_absorption_at_1_per_μm_eV": 1.02, "onset_above_band_gap_eV": 0.59, "onset_of_direct_absorption_at_10_per_μm_eV": 1.04, "direct_absorption_at_589_nm_per_μm": 21, "efficiency_of_an_ideal_solar_cell_0.5_μm_thick_by_direct_absorption_percent": 7.6}, "ground_state": {"method": "r²SCAN+rVV10", "program": "dft", "energy_above_hull_meV_per_atom": 0, "magnetic_order": "none"}, "notes_on_the_results": {"notes": ["Spin–orbit coupling takes much of HSE06's gap, so this spectrum, which lacks it, may be far from the real one.", "Every transition is moved up by 0.21 eV, which makes the least direct gap 1.02 eV, as in HSE06. The band gap in HSE06 is 0.43 eV, and without phonons nothing is absorbed between the two.", "The transition across r²SCAN+rVV10's least direct gap, at the zone-boundary point k = (0.5, 0, 0.5), is allowed: its Kane energy 2|p|²/m is 1.47 eV, as a mean over polarisations (2.2 across c and 0.00 along c).", "Some polarisation reaches 1 per μm at 1.02 eV, and at 1.65 eV all of them do, a spread of 0.63 eV. By axis, it is first reached at 1.02 eV across c and 1.65 eV along c.", "Up to 8 eV, the mean ε₂, smoothed by 0.1 eV, has peaks of 12 at 1.2 eV, 9.3 at 1.7 eV, 7.8 at 3.9 eV and 11 at 5.5 eV.", "Light of 589 nm lies above the direct gap, so the index there is the real part of a complex one, which we haven't tested and which can change fast with the wavelength. The mean index rises by 0.4374 from 656 to 486 nm, for an Abbe number of 3.6, which doesn't count, since the crystal absorbs at or near those wavelengths.", "Sunlight (AM1.5G) offers 66.8 mA/cm² above the band gap of 0.43 eV, of which a film 500 nm thick on a mirror, with no reflection at its front, absorbs 47.1 by direct transitions. With only the radiative loss of a perfect absorber with that gap, a film's efficiency would be 7.6%. With so indirect a gap a real film also absorbs with a phonon's help, as silicon does, and could be far more efficient.", "Spin–orbit coupling, which is left out, leaves little or no band gap, and may move the onsets too. A solar cell's efficiency could be far from this one.", "The remaining notes are on the crystal's structure and ground state.", "Spin–orbit coupling takes the ground state's density of states at the Fermi level from 0.00 to 0.13 per eV per atom."]}, "run_times": {"this_property": ["HSE06 single point with band energies (5 atoms, 100 k-points, bands at 3 k-points): 40 s on 16 vCPUs (Intel Xeon).", "r²SCAN+rVV10 single point with independent-particle optics, 2 runs (5 atoms, 242 k-points): 31 s (1 k-point for the optics, 20 empty bands) and 5.7 min (42 empty bands, k·p interpolation between the k-points) on 4 vCPUs (Intel Xeon).", "Together these used 35 vCPU-minutes."]}}